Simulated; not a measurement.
{"fragment": "cyclo[C(CH2)CCHCHCH]", "formula": "C6H5", "face": "PtSi(011)", "about": "Part of a network of reactions for the thermal atomic layer deposition of PtSi on itself. The slab was cut from the crystal at rev-vdW-DF2's lattice (a = 5.657, b = 3.626, c = 5.967 Å), and is 8.2 Å thick, with its lowest 50% of atoms held and Si outermost. In rev-vdW-DF2 it had the lowest surface energy of 37 endings of 9 low-index faces that aren't polar, each in its smallest cell, at chemical potentials midway between those of the film's equilibria with its two neighbouring solids. In rev-vdW-DF2's tests of this slab with Cl, CO and an adatom, a finer k-mesh than the energies' moved an energy of adsorption by up to 0.02 eV (1.4%), and more held layers by 0.11 eV (9.7%), where the percentages are of those energies' mean size.", "method": "Plane-wave PAW DFT. rev-vdW-DF2 made the structures and vibrations, from starts that learned potentials proposed, and r²SCAN+rVV10, optB88-vdW and RPBE are single points on those structures. optB88-vdW is close kin to rev-vdW-DF2, so their agreement shows little, and RPBE has no dispersion, so it binds large fragments too weakly. A star marks what is adsorbed. Each fragment is alone in its cell on a clean face, where a film that grows is crowded and rough. Energies are electronic, with no zero-point energy unless they say so. The slab is Pt48Si48, with its lowest 48 atoms held, in a cell of 1.58 nm² by 25 Å, with a dipole correction. Its k-mesh is 2×2 shifted for structures and 2×2 shifted for energies, which are extrapolated from a Gaussian smearing of 0.2 eV. Each energy had a search for lower electronic states. rev-vdW-DF2's also tested for a magnet, and the other methods have spin only where it found one. Free molecules and solids were relaxed in rev-vdW-DF2 too, in cells and meshes of their own, and each method has one cutoff for them and the slab. Atoms count as bonded within 1.22 times the sum of their covalent radii plus 0.1 Å, and hollows of different stacking aren't told apart. Wavenumbers are with the slab held still, so by the reduced mass the stretch of a bond to one of its atoms is too low, by up to about half where that atom is much the lighter.", "search": "The learned potential PET-MAD relaxed 112 starts, which were made by docking it at random sites. It then tried 96 changes to the lowest. Another learned potential relaxed 144 more starts. DFT relaxed 5 of the proposed structures.", "known_errors": ["Against 9 binding energies of H, O and small molecules on Ru, Rh and Ir, derived from measurements, the mean absolute error was 0.33 eV (29% of the mean size) in rev-vdW-DF2, 0.49 (43%) in r²SCAN+rVV10, 0.33 (29%) in optB88-vdW and 0.29 (25%) in RPBE. In rev-vdW-DF2, all of them were too strong. RPBE's error is mostly that of NH₃ and two alkanes, which it binds too weakly or not at all. In rev-vdW-DF2, 7 differences between them of over 0.2 eV (0.61 on average) were 25% off, and 100% had the right sign. So rev-vdW-DF2 missed our pass mark (0.2 eV and 25%, with differences under 50% off and 85% right in sign). Trends between faces are barely tested. No measured case had a halogen, a precursor or a large ligand, or was on Mo or a compound.", "A random 75 early fragments were searched again, about three times as hard and from another seed. In rev-vdW-DF2 that found a state over 0.1 eV lower (3% of a mean formation energy) in 6 of them, by at most 0.8 eV. The larger ones among them had had about 50 to 65 starts on PET-MAD, where later ones have 112."], "first_starts_that_became_something_else_on_PET-MAD": {"[CH2][C]1[C]2[CH][CH][CH]12*": 1}, "formation_energy_eV": {"reaction": "6 CH4(g) → cyclo[C(CH2)CCHCHCH]* + 9.5 H2(g)", "rev-vdW-DF2": 6.13, "r²SCAN+rVV10": 6.77, "optB88-vdW": 6.07, "RPBE": 7.71, "range": "1.64 eV, 25% of their mean size (0.70 eV without RPBE)", "signs": "agree"}, "in_rev-vdW-DF2": {"bonded": "C to 1 Si; C to 1 Pt and 1 Si", "bonds_to_the_slab_Å": {"C1–Si(s)": [1.91], "C5–Si(s)": [1.84], "C5–Pt(s)": [2.51]}, "own_bonds_Å": {"C1–C4": 1.49, "C4–C5": 1.49, "C5–C6": 1.45, "C6–C8": 1.38, "C4–C10": 1.39, "C8–C10": 1.43}, "bader_charge_e": -1.43, "bader_charges_e": {"C1": -0.62, "C4": -0.04, "C5": -0.82, "C6": -0.05, "C8": -0.04, "C10": -0.03}, "work_function_eV": {"clean": 5.07, "with_it": 4.92}, "d_band_centre_of_the_bonded_atoms_when_clean_eV": -3.52, "largest_move_of_a_slab_atom_Å": 0.1, "poses_and_their_eV_above_it_on_the_structures_mesh": [["C to 1 Si; C to 1 Pt and 1 Si", 0.0], ["C to 1 Si; C to 1 Pt and 1 Si; C to 1 Pt", 0.1], ["C to 1 Si (×2)", 0.14], ["C to 1 Si (×2)", 0.25]], "structure_Å": "C1 0.00 0.00 1.78; H2 -0.51 0.96 1.96; H3 -0.48 -0.77 2.41; C4 1.48 0.02 2.01; C5 2.49 0.81 1.27; C6 3.77 0.46 1.86; H7 4.72 0.92 1.58; C8 3.56 -0.48 2.85; H9 4.33 -0.93 3.48; C10 2.16 -0.76 2.93; H11 1.70 -1.48 3.60; Si(s) -0.14 -0.41 -0.07; Pt(s) 2.15 -0.22 -0.99; Si(s) 2.26 2.11 -0.02"}, "run_times": ["a search for a fragment's poses with the learned potential PET-MAD (107 atoms): 1,033 s on 16 vCPUs (AMD EPYC).", "relaxations with a learned potential, and not DFT (107 atoms): 32 s on one shared H100.", "rev-vdW-DF2 relaxation of a slab, 6 runs (96 to 107 atoms): 43 to 341 s each on 16 vCPUs (AMD EPYC, Intel Xeon).", "rev-vdW-DF2 single point on a slab, with a search for lower electronic states, 3 runs (96 to 107 atoms): 25 to 333 s each on 16 vCPUs (AMD EPYC, Intel Xeon).", "r²SCAN+rVV10 single point on a slab, with a search for lower electronic states, 2 runs (96 to 107 atoms): 137 to 520 s each on 16 vCPUs (AMD EPYC, Intel Xeon).", "optB88-vdW single point on a slab, with a search for lower electronic states, 2 runs (96 to 107 atoms): 42 to 136 s each on 16 vCPUs (AMD EPYC, Intel Xeon).", "RPBE single point on a slab, with a search for lower electronic states, 2 runs (96 to 107 atoms): 25 to 55 s each on 16 vCPUs (AMD EPYC).", "rev-vdW-DF2 force constants of an adsorbate by finite differences in the DFT code, 2 runs (107 atoms): 874 to 2,243 s each on 16 vCPUs (Intel Xeon)."]}